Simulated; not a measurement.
{"formula": "LiMnAlH6", "space_group": "P2_1/c", "property": "electric field gradients and quadrupole couplings", "method": {"name": "r²SCAN", "program": "dft", "known_error": "In our tests on 74 crystals, none a known magnet or with a U, 83 quadrupole couplings lay typically 10% from the measured ones, but small ones can be far off, and in four salts with nearly degenerate d orbitals Fe's Mössbauer splittings were mostly 1.6 to 3 times too large."}, "notes": ["The gradients are for atoms at rest. Vzz is the tensor's principal value of largest size. A coupling is the size of eQVzz/h, for the isotope's tabulated quadrupole moment Q (Stone, IAEA, INDC(NDS)-0833, 2021). A site's number counts its element's sites in the structure's order.", "The gradients are those of the magnetic state, whose order, uneven filling of the orbitals or slight distortion can give a site a gradient or an asymmetry that the structure's symmetry forbids. Where it makes a site's atoms differ, the largest is given. An NQR line leaves out the hyperfine field of that order, which would split it.", "Our tests had no ²H.", "The remaining notes are on the crystal's structure and ground state.", "r²SCAN can choose the wrong magnetic order, or give one to a crystal that really has none."], "caution": "Some of these results are doubtful; see the notes after them.", "structure": {"cell": {"a": 4.363, "b": 7.385, "c": 8.888, "beta": 91.27}, "sites": [["Li", "4e", 0.2421, 0.2264, 0.0042], ["Mn", "4e", 0.2269, 0.5904, 0.7498], ["Al", "4e", 0.2662, 0.5737, 0.2425], ["H", "4e", 0.0399, 0.0718, 0.6242], ["H", "4e", 0.0462, 0.0434, 0.1338], ["H", "4e", 0.112, 0.7399, 0.6278], ["H", "4e", 0.3914, 0.7377, 0.8612], ["H", "4e", 0.3923, 0.062, 0.361], ["H", "4e", 0.4974, 0.0564, 0.8694]], "relaxed_in": "r²SCAN", "starting_structure": "a calculated one from the Alexandria database"}, "values": {"sites": {"Li": {"Vzz_1e21_V_per_m2": -0.054, "asymmetry": 0.7, "isotope": "7Li", "quadrupole_coupling_size_MHz": 0.052, "highest_NQR_line_MHz": 0.028}, "Mn": {"Vzz_1e21_V_per_m2": -8.4, "asymmetry": 0.61, "isotope": "55Mn", "quadrupole_coupling_size_MHz": 67.0, "highest_NQR_line_MHz": 18.9}, "Al": {"Vzz_1e21_V_per_m2": 3.47, "asymmetry": 0.23, "Vzz_axis": "along c", "isotope": "27Al", "quadrupole_coupling_size_MHz": 12.3, "highest_NQR_line_MHz": 3.65}, "H1": {"Vzz_1e21_V_per_m2": -0.71, "asymmetry": 0.99, "isotope": "2H", "quadrupole_coupling_size_MHz": 0.049, "highest_NQR_line_MHz": 0.049}, "H2": {"Vzz_1e21_V_per_m2": -0.8, "asymmetry": 0.89, "isotope": "2H", "quadrupole_coupling_size_MHz": 0.055, "highest_NQR_line_MHz": 0.054}, "H3": {"Vzz_1e21_V_per_m2": 0.81, "asymmetry": 0.78, "isotope": "2H", "quadrupole_coupling_size_MHz": 0.056, "highest_NQR_line_MHz": 0.053}, "H4": {"Vzz_1e21_V_per_m2": 0.85, "asymmetry": 0.81, "isotope": "2H", "quadrupole_coupling_size_MHz": 0.059, "highest_NQR_line_MHz": 0.056}, "H5": {"Vzz_1e21_V_per_m2": -0.82, "asymmetry": 0.7, "isotope": "2H", "quadrupole_coupling_size_MHz": 0.057, "highest_NQR_line_MHz": 0.052}, "H6": {"Vzz_1e21_V_per_m2": -0.77, "asymmetry": 0.87, "isotope": "2H", "quadrupole_coupling_size_MHz": 0.053, "highest_NQR_line_MHz": 0.052}}}, "ground_state": {"method": "r²SCAN", "program": "dft", "energy_above_hull_meV_per_atom": 31, "magnetic_order": "antiferromagnetic", "kind_of_order_is_decided_in_this_method": false}, "notes_on_the_results": {"notes": ["By Löwdin's projections, Al's p orbital along the axis of Vzz holds 0.53 electrons, and the two across it 0.69 each on average. These counts move charge from anions to cations, so they compare only between sites with like neighbours, and to about 0.03 electron. In our tests an imbalance of under 0.2 electron followed the gradient poorly.", "Where the asymmetry is near 1, Vzz's sign and axis say little.", "The remaining notes are on the crystal's structure and ground state.", "The crystal's relaxation began in space group P-31c with 18 atoms in the primitive cell, and didn't keep that symmetry.", "Without a U, the gap in r²SCAN of a compound with moments on an open d shell can be several times too narrow."]}, "run_times": {"this_property": ["r²SCAN single point with electric field gradients (72 atoms, 75 k-points, spin-polarised): 1.9 min on 16 vCPUs (Intel Xeon).", "r²SCAN single point (72 atoms, 75 k-points, spin-polarised): 3.0 min on 16 vCPUs (Intel Xeon).", "Together these used 80 vCPU-minutes."]}}